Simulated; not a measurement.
{"formula": "CuAl", "space_group": "P4/mmm", "property": "relaxed structure and formation energy", "method": {"name": "r²SCAN", "program": "dft", "known_error": "On alloys and other crystals with few anions or none in our tests, it missed measured formation enthalpies by 0.05 eV per atom and volumes by 1.5% on average. Its competing phases and elements may have used one too. Put on one zero, their energies agreed within 0.13 meV per atom in nine of ten, but about one magnetic run in fifty ended in another state."}, "notes": ["The hull is built from a list of measured and predicted phases of these elements, in the same method. Most of those were relaxed by a learned potential and then loosely by DFT, which in a few left the potential's cell as it was.", "In our tests the cohesive energies of 22 transition metals missed by 0.4 eV per atom on average, and a compound carries its elements' errors in proportion.", "The states at the Fermi level are averaged over about 0.1 eV.", "The formation energy is relative to fcc Cu and fcc Al."], "caution": "Some of these results are doubtful; see the notes after them.", "structure": {"cell": {"a": 2.875, "c": 3.136}, "sites": [["Cu", "1a", 0, 0, 0], ["Al", "1d", 0.5, 0.5, 0.5]], "relaxed_in": "r²SCAN", "before_relaxation": {"source": "a calculated one from the Alexandria database", "space_group": "P4/mmm", "cell": {"a": 2.746, "c": 3.594}, "sites": [["Cu", "1a", 0, 0, 0], ["Al", "1d", 0.5, 0.5, 0.5]]}}, "values": {"formation_energy_eV_per_atom": -0.169, "energy_above_hull_meV_per_atom": 69, "cohesive_energy_eV_per_atom": 3.91, "band_gap_eV": 0.0, "states_at_fermi_level_per_eV_per_atom": 0.27, "unenhanced_sommerfeld_coefficient_mJ_per_K2_per_mol_of_atoms": 0.64, "density_g_per_cm3": 5.8, "volume_Å3_per_atom": 12.96, "magnetic_order": "none", "dimensions_of_bonding": 3, "is_polar": false, "nearest_neighbours_Å": {"Cu–Al": 2.57}, "neighbours": {"Cu": "8 Al at 2.57 Å and 4 Cu at 2.88 Å", "Al": "8 Cu at 2.57 Å and 4 Al at 2.88 Å"}, "lowest_mixture_of_other_formulas": [{"formula": "Cu11Al9", "space_group": "C2/m", "share_of_atoms": 0.769, "formation_energy_eV_per_atom": -0.23, "structure_is_by_analogy": true}, {"formula": "CuAl2", "space_group": "Fm-3m", "share_of_atoms": 0.231, "formation_energy_eV_per_atom": -0.211, "structure_is_from": "the Materials Project"}], "energy_above_that_mixture_meV_per_atom": 57}, "measured": ["Measured on CuAl (C2/m): band gap 0 eV (metallic, no gap).", "Measured on CuAl (body-centered orthorhombic): band gap 0 eV (metallic, no gap).", "Measured on CuAl (η, C2/m): density 5.31 g/cm³.", "Measured on CuAl (body-centered orthorhombic): density 5.13 g/cm³.", "Measured on AlCu (η2, C2/m): formation enthalpy -39.9 kJ/mol.", "Measured on CuAl (C2/m): formation enthalpy -9.8 kcal/mol (298 K).", "Measured on AlCu (C2/m): volume 14.03 Å³/atom (diffraction)."], "notes_on_the_results": {"notes": ["DFT reaches this structure both by itself and after a learned potential has taken the relaxation's first steps. No distortion of lower symmetry was looked for, except any that an order of spins or orbitals brings, so the crystal may be unstable against one.", "The crystal's relaxation moved far from the starting structure.", "The crystal lies 69 meV per atom above another structure of this formula, a measured one (COD 9017528) in space group C2/m. That structure has a formation energy of −0.238 eV per atom and 13.7 Å³ per atom, and is listed with 10 atoms in its primitive cell. On its own mesh of k-points, that structure's gap is zero in r²SCAN.", "No lower state came from starting with parallel spins."]}, "run_times": {"relaxation_and_ground_state": ["The learned potential PET-MAD, first guess at the structure, which DFT may not use (2 atoms): 12 s on 4 vCPUs (AMD EPYC).", "r²SCAN single point, 5 runs (2 atoms): from 5 s (320 k-points, spin-polarised) to 7 s (2,016 k-points, spin-polarised, light settings) on 4 vCPUs (AMD EPYC), summing to 28 s.", "r²SCAN relaxation, 4 runs (2 atoms): from 8 s (1,210 k-points, 8 steps) to 23 s (7,680 k-points, 9 steps) on 4 vCPUs (AMD EPYC), summing to 51 s.", "r²SCAN single point with band energies (2 atoms, 1,600 k-points, bands at 661 k-points): 7 s on 4 vCPUs (AMD EPYC).", "Together these used 6.5 vCPU-minutes."]}}